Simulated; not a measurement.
{"formula": "Mg6NiPd5", "space_group": "Cmmm", "property": "plasma frequency and Fermi velocity", "method": {"name": "r²SCAN", "program": "The DFT code and BoltzTraP2 26.3.1", "known_error": "In our tests on 28 metals, its plasma frequencies missed the measured ones by 13% in the median and were mostly too high, most of all in the magnets Fe and FeSn, at 1.7 and 2.6 times the measured."}, "notes": ["BoltzTraP2 interpolated the bands from 9504 irreducible k-points. The sums over the Fermi surface are at 300 K, without spin–orbit coupling. The plasma frequency is Drude's, unscreened. All electrons are taken to have one mean free path λ, which isn't calculated. Correlations that make electrons heavier are left out."], "values": {"plasma_frequency_eV": 6.36, "rms_fermi_velocity_1e5_m_per_s": 8.45, "resistivity_times_mean_free_path_1e-16_ohm_m2": 11.8, "lowest_plasma_frequency_eV": 5.66, "highest_plasma_frequency_eV": 7.48, "resistivity_times_mean_free_path_along_best_axis_1e-16_ohm_m2": 9.21, "resistivity_times_mean_free_path_along_worst_axis_1e-16_ohm_m2": 13.8}, "structure": {"cell": {"a": 4.293, "b": 12.883, "c": 6.671}, "sites": [["Mg", "4k", 0, 0, 0.2463], ["Mg", "8n", 0, 0.3349, 0.2472], ["Ni", "2b", 0.5, 0, 0], ["Pd", "2c", 0.5, 0, 0.5], ["Pd", "4i", 0, 0.1646, 0], ["Pd", "4j", 0, 0.1672, 0.5]], "relaxed_in": "r²SCAN", "starting_structure": "a calculated one from the Alexandria database"}, "ground_state": {"method": "r²SCAN", "program": "dft", "energy_above_hull_meV_per_atom": 17, "magnetic_order": "none"}, "notes_on_the_results": {"notes": ["The plasma frequency is 7.48 eV along c, 5.79 along b and 5.66 along a, with a root mean square of 6.36. On their own k-mesh, these sums have 0.33 states per eV and atom at the Fermi level.", "The resistivity times λ is 9.21 × 10⁻¹⁶ Ω m² along c, 13.7 along b and 13.8 along a, with a harmonic mean of 11.8."]}, "run_times": {"this_property": ["r²SCAN single point with band energies, 24 runs (12 atoms, 216 k-points): from 9 s (bands at 83 k-points) to 31 s (bands at 950 k-points) on 16 vCPUs (AMD EPYC), summing to 9.0 min.", "BoltzTraP2, band interpolation and Boltzmann transport, 4 runs (12 atoms, 7 bands): from 12 s (83 irreducible k-points) to 20 s (1,283 irreducible k-points) on 4 vCPUs (AMD EPYC), summing to 57 s.", "BoltzTraP2, band interpolation and Boltzmann transport, 2 runs (12 atoms, 7 bands): 54 s (3,381 irreducible k-points) and 5.9 min (9,504 irreducible k-points) on 32 vCPUs (AMD EPYC).", "Together these used 6.1 vCPU-hours."]}}